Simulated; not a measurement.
{"formula": "Ca3Mn3N5", "space_group": "P-1", "property": "band gap and magnetic moments under pressure", "method": {"name": "r²SCAN, from cells of slightly less and more volume with the shape and atoms relaxed, at 0 K", "program": "dft", "known_error": "In our tests of r²SCAN on nine mostly stiff crystals without moments, the gap's dE/d ln V was on average 1.0 eV from the measured one and its dE/dP 7 meV per GPa, though a soft crystal's error per GPa can be many times that, and those tests say nothing of a magnet's slopes."}, "notes": ["The remaining notes are on the crystal's structure and ground state.", "r²SCAN can choose the wrong magnetic order, or give one to a crystal that really has none."], "caution": "The crystal's structure or ground state is in some doubt; see the notes after the results.", "structure": {"cell": {"a": 5.728, "b": 6.802, "c": 8.322, "alpha": 106.87, "beta": 106.35, "gamma": 93.78}, "sites": [["Ca", "2i", 0.1457, 0.1793, 0.2002], ["Ca", "2i", 0.1651, 0.3735, 0.8798], ["Ca", "2i", 0.3047, 0.9062, 0.5935], ["Mn", "2i", 0.2042, 0.4521, 0.5691], ["Mn", "2i", 0.3839, 0.6374, 0.2783], ["Mn", "2i", 0.4022, 0.8206, 0.9699], ["N", "2i", 0.1085, 0.553, 0.373], ["N", "2i", 0.2085, 0.7251, 0.0734], ["N", "2i", 0.279, 0.0278, 0.8917], ["N", "2i", 0.3371, 0.2019, 0.5029], ["N", "2i", 0.4488, 0.6075, 0.7992]], "relaxed_in": "r²SCAN", "starting_structure": "a calculated one from the Materials Project"}, "values": {"gap_slope_with_pressure_meV_per_GPa": -19.3, "gap_slope_with_log_volume_eV": 1.98, "least_direct_gap_slope_with_log_volume_eV": 1.19, "log_moment_slope_with_log_volume": 0.81, "hydrostatic_bulk_modulus_GPa": 102}, "ground_state": {"method": "r²SCAN", "program": "dft", "energy_above_hull_meV_per_atom": 47, "band_gap_eV": 0.25, "magnetic_order": "antiferromagnetic"}, "notes_on_the_results": {"notes": ["With 1% less and more volume (steps of 0.01 in ln V), and the shape and atoms relaxed, in the same magnetic order, the pressure changes by +1.05 and −1.00 GPa, which is a bulk modulus of 102 GPa. Each 1% of volume changes a by 0.35%, b by 0.27% and c by 0.33%, and the angles too.", "The r²SCAN gap changes by −20 meV when squeezed and by +20 meV when stretched, so dE/d ln V is 1.98 eV and dE/dP is −19.3 meV per GPa.", "The least direct gap changes by −12 meV when squeezed and by +12 meV when stretched, so its dE/d ln V is 1.19 eV and its dE/dP is −11.6 meV per GPa.", "The integral of the spin density's size, which is 0.87 μB per atom, changes by −0.82% when squeezed and by +0.80% when stretched, so d ln m/d ln V is 0.81.", "The remaining notes are on the crystal's structure and ground state.", "Calculated moments can open a gap as narrow as this crystal's in one that is really a metal, as r²SCAN's do in TaSe₂, though a real gap may also be wider."]}, "run_times": {"this_property": ["r²SCAN relaxation in a fixed cell, 9 runs (44 atoms, 64 k-points, spin-polarised): from 59 s (1 step) to 2.6 min (6 steps) on 16 vCPUs (AMD EPYC), summing to 18 min.", "r²SCAN single point with band energies, 3 runs (44 atoms, 64 k-points, bands at 157 k-points, spin-polarised): 2.6 to 3.0 min each on 16 vCPUs (AMD EPYC), summing to 8.2 min.", "Together these used 7.1 vCPU-hours."]}}